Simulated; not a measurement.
{"formula": "RuInSn", "space_group": "P4/nmm", "property": "optical response and colour of a metal", "method": {"name": "r²SCAN", "program": "dft", "known_error": "In our tests on 21 metals, its reflectance near 633 nm missed the measured one by 4 percentage points in the median, but by 19 to 28 in copper, TiN and AuAl₂, and in an earlier test by 38 in VN."}, "notes": ["The spectrum is that of independent particles, without local fields or spin–orbit coupling. The free electrons' damping isn't calculated, but taken as 0.1 eV. The transitions between bands are smeared by 0.1 eV, and their lifetimes, which would smooth peaks and dips, are left out.", "A reflectance is a flat surface's at normal incidence, and the colour is that of its mirror reflection in daylight. They and ε are means over polarisations. The film is free-standing and has that mean ε, and the sunlight is AM1.5G. The sphere is far smaller than the wavelength, and a value for a range is a mean over photon energy. The dip is the lowest clear local minimum from 390 to 750 nm, and its place is only rough.", "The lowest plasmon is taken as the first energy at which ε₁ rises through zero with an ε₂ under 2, or under 5 if that zero is sharp. The strongest peak of energy loss can lie far higher."], "values": {"unscreened_plasma_energy_of_free_electrons_eV": 3.99, "polarisation_of_plasmon_and_onset": "none, as they are those of the mean ε", "lowest_plasmon_eV": 0.83, "interband_onset_eV": 0.77, "width_of_clear_window_above_plasmon_eV": 0.0, "reflectance_percent": {"450 nm": 46, "550 nm": 40, "633 nm": 44, "650 nm": 45}, "permittivity_at_633_nm": {"ε1": 8.3, "ε2": 15}, "dip_in_reflectance": {"wavelength_nm": 560, "reflectance_percent": 40}, "interband_ε2": {"0.5 eV": 0.26, "0.75 eV": 0.82, "1 eV": 4.0, "1.25 eV": 9.6, "1.5 eV": 14, "2 eV": 15, "3 eV": 16, "5 eV": 14}, "colour_CIELAB": {"L*": 70, "a*": 3, "b*": -4, "C*": 5}, "sunlight_absorbed_by_an_opaque_piece_percent": 55, "daylight_through_a_10_nm_film_percent": 31, "width_of_hyperbolic_range_eV": 0.0, "absorption_of_a_small_sphere_in_water_um2_per_um3": {"400 to 700 nm": 10, "700 to 1350 nm": 3.8}, "mean_interband_ε2_from_800_to_2500_nm": 5.8}, "structure": {"origin_choice": 2, "cell": {"a": 4.474, "c": 6.12}, "sites": [["Ru", "2a", 0.75, 0.25, 0], ["In", "2c", 0.25, 0.25, 0.2755], ["Sn", "2c", 0.25, 0.25, 0.7452]], "relaxed_in": "r²SCAN", "starting_structure": "a calculated one from the Alexandria database"}, "ground_state": {"method": "r²SCAN", "program": "dft", "energy_above_hull_meV_per_atom": 36, "magnetic_order": "none"}, "notes_on_the_results": {"notes": ["With the transitions between bands, the lowest plasmon lies at 0.83 eV, where the mean ε₁ rises through zero and ε₂, with the free electrons' part, is 4.4. With such a loss a zero counts only if its width is under a fifth of its energy, and this one's width is 0.13 eV, which depends on the assumed damping. By axis, the lowest plasmons are: 0.87 eV across c and 0.78 eV along c.", "Up to 8 eV, the mean ε₂ of the transitions between bands has local peaks of 18 at 1.8 eV, 16 at 3.1 eV and 15 at 4.2 eV. It first reaches 1 at 0.77 eV. It is over 1 at the plasmon, so no clear window, in which it would stay under 1, opens there.", "At 633 nm, depending on the polarisation, it reflects 45% across c and 43% along c, a contrast of 2 points.", "Between 0.5 and 5 eV, a small sphere of it in water absorbs with its most prominent peak at 0.80 eV, where its cross-section for each volume is 17 μm² per μm³ and ε is −3.9 + 4.0i for the polarisation that absorbs most. By 5 eV that cross-section has risen further, to 38. The sphere's plasmon needs ε₁ near −3.5 and a small ε₂.", "From 3.75 eV to 4.89 eV, ε₁ is negative for one polarisation and positive for another, and that is the widest of several such stretches. But to count as hyperbolic it has to be larger in size than ε₂ in both, and no such range is 0.05 eV wide. Within that stretch it comes nearest at 4.28 eV, where ε is 5.1 + 15i across c and −3.6 + 14i along c."]}, "run_times": {"this_property": ["r²SCAN single point with independent-particle optics (6 atoms, 490 k-points, 245-point k-mesh for the optics, 90 bands, k·p interpolation between the k-points): 51 s on 4 vCPUs (AMD EPYC)."]}}